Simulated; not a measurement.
{"fragment": "Ta((CH3)3CN)(N(CH3)2)", "formula": "TaC6H15N2", "face": "Al₃Ta(110)", "about": "Part of a network of reactions for the thermal atomic layer deposition of Al3Ta on itself. The slab was cut from the crystal at rev-vdW-DF2's lattice (a = 3.846, c = 8.550 Å), and is 8.1 Å thick, with its lowest 57% of atoms held and Al outermost. In rev-vdW-DF2 it had the lowest surface energy of 23 endings of 9 low-index faces that aren't polar, each in its smallest cell, at chemical potentials midway between those of the film's equilibria with its two neighbouring solids. In rev-vdW-DF2's tests of this slab with Cl, CO and an adatom, a finer k-mesh than the energies' moved an energy of adsorption by up to 0.01 eV (0.7%), a wider cell (where the site was the same) by 0.01 eV (0.6%), and more held layers by 0.04 eV (2.3%), where the percentages are of those energies' mean size.", "method": "Plane-wave PAW DFT. rev-vdW-DF2 made the structures and vibrations, from starts that learned potentials proposed, and r²SCAN+rVV10, optB88-vdW and RPBE are single points on those structures. optB88-vdW is close kin to rev-vdW-DF2, so their agreement shows little, and RPBE has no dispersion, so it binds large fragments too weakly. A star marks what is adsorbed. Each fragment is alone in its cell on a clean face, where a film that grows is crowded and rough. Energies are electronic, with no zero-point energy unless they say so. The slab is Al66Ta18, with its lowest 48 atoms held, in a cell of 1.40 nm² by 27.5 Å, with a dipole correction. Its k-mesh is 2×2 shifted for structures and 3×3 for energies, which are extrapolated from a Gaussian smearing of 0.2 eV. Each energy had a search for lower electronic states. rev-vdW-DF2's also tested for a magnet, and the other methods have spin only where it found one. Free molecules and solids were relaxed in rev-vdW-DF2 too, in cells and meshes of their own, and each method has one cutoff for them and the slab. Atoms count as bonded within 1.22 times the sum of their covalent radii plus 0.1 Å, and hollows of different stacking aren't told apart. Wavenumbers are with the slab held still, so by the reduced mass the stretch of a bond to one of its atoms is too low, by up to about half where that atom is much the lighter.", "search": "The learned potential PET-MAD relaxed 112 starts, which were made by docking it at random sites. It then tried 96 changes to the lowest. Another learned potential relaxed 144 more starts. DFT relaxed 3 of the proposed structures.", "known_errors": ["Against 9 binding energies of H, O and small molecules on Ru, Rh and Ir, derived from measurements, the mean absolute error was 0.33 eV (29% of the mean size) in rev-vdW-DF2, 0.49 (43%) in r²SCAN+rVV10, 0.33 (29%) in optB88-vdW and 0.29 (25%) in RPBE. In rev-vdW-DF2, all of them were too strong. RPBE's error is mostly that of NH₃ and two alkanes, which it binds too weakly or not at all. In rev-vdW-DF2, 7 differences between them of over 0.2 eV (0.61 on average) were 25% off, and 100% had the right sign. So rev-vdW-DF2 missed our pass mark (0.2 eV and 25%, with differences under 50% off and 85% right in sign). Trends between faces are barely tested. No measured case had a halogen, a precursor or a large ligand, or was on Mo or a compound.", "In all 26 whole reactions that were checked against tabulated enthalpies (of metal halides, carbonyls and RuO₄), all four methods put the way from the gaseous precursor to the film too far uphill, by a mean 1.6 to 1.9 eV a molecule (47% to 57% of the mean size). Their spread doesn't show this error, and how it's shared among the steps is unknown.", "A random 75 early fragments were searched again, about three times as hard and from another seed. In rev-vdW-DF2 that found a state over 0.1 eV lower (3% of a mean formation energy) in 6 of them, by at most 0.8 eV. The larger ones among them had had about 50 to 65 starts on PET-MAD, where later ones have 112."], "formation_energy_eV": {"reaction": "Ta(solid) + 6 CH4(g) + 2 NH3(g) → Ta((CH3)3CN)(N(CH3)2)* + 7.5 H2(g)", "rev-vdW-DF2": 2.96, "r²SCAN+rVV10": 3.5, "optB88-vdW": 2.69, "RPBE": 5.39, "range": "2.70 eV, 74% of their mean size (0.81 eV without RPBE)", "signs": "agree"}, "in_rev-vdW-DF2": {"bonded": "Ta to 4 Al and 1 Ta; N to 1 Al (×2)", "bonds_to_the_slab_Å": {"Ta1–Ta(s)": [2.67], "Ta1–Al(s)": [2.8, 2.83, 2.87, 2.9], "N15–Al(s)": [1.94], "N20–Al(s)": [2.07]}, "own_bonds_Å": {"C2–C6": 1.54, "C6–C7": 1.54, "C6–C11": 1.54, "Ta1–N15": 1.93, "C6–N15": 1.47, "Ta1–N20": 2.17, "C16–N20": 1.48, "N20–C21": 1.48}, "bader_charge_e": -1.15, "bader_charges_e": {"Ta1": 0.79, "C2": 0.01, "C6": 0.39, "C7": 0.01, "C11": 0.02, "N15": -1.5, "C16": 0.29, "N20": -1.35, "C21": 0.27}, "work_function_eV": {"clean": 4.01, "with_it": 3.35}, "d_band_centre_of_the_bonded_atoms_when_clean_eV": 0.47, "largest_move_of_a_slab_atom_Å": 0.2, "poses_and_their_eV_above_it_on_the_structures_mesh": [["Ta to 4 Al and 1 Ta; N to 1 Al (×2)", 0.0], ["Ta to 5 Al and 1 Ta; N to 2 Al; N to 1 Al", 0.34]], "structure_Å": "Ta1 0.00 0.00 1.36; C2 1.04 1.03 4.35; H3 -0.06 1.12 4.28; H4 1.34 1.38 5.35; H5 1.32 -0.04 4.27; C6 1.72 1.84 3.24; C7 1.31 3.32 3.36; H8 1.79 3.92 2.57; H9 1.61 3.73 4.33; H10 0.22 3.43 3.25; C11 3.24 1.71 3.37; H12 3.75 2.36 2.63; H13 3.56 0.67 3.20; H14 3.57 2.03 4.37; N15 1.28 1.32 1.94; C16 -0.76 -2.63 3.00; H17 0.16 -3.06 2.57; H18 -0.53 -2.22 4.00; H19 -1.50 -3.43 3.12; N20 -1.29 -1.57 2.10; C21 -2.54 -1.04 2.70; H22 -3.30 -1.84 2.78; H23 -2.95 -0.23 2.08; H24 -2.35 -0.65 3.72; Ta(s) 0.02 -0.04 -1.31; Al(s) -1.39 2.08 0.10; Al(s) 1.40 -2.15 0.08; Al(s) 1.48 2.10 0.17; Al(s) -1.41 -2.23 0.15"}, "run_times": ["a search for a fragment's poses with the learned potential PET-MAD (108 atoms): 1,000 s on 16 vCPUs (AMD EPYC).", "relaxations with a learned potential, and not DFT (108 atoms): 43 s on one shared H100.", "rev-vdW-DF2 relaxation of a slab, 4 runs (84 to 108 atoms): 35 to 349 s each on 16 vCPUs (AMD EPYC).", "rev-vdW-DF2 single point on a slab, with a search for lower electronic states, 3 runs (84 to 108 atoms): 17 to 670 s each on 16 vCPUs (AMD EPYC, Intel Xeon).", "r²SCAN+rVV10 single point on a slab, with a search for lower electronic states, 2 runs (84 to 108 atoms): 101 to 134 s each on 16 vCPUs (AMD EPYC).", "optB88-vdW single point on a slab, with a search for lower electronic states, 2 runs (84 to 108 atoms): 38 to 58 s each on 16 vCPUs (AMD EPYC).", "RPBE single point on a slab, with a search for lower electronic states, 2 runs (84 to 108 atoms): 43 to 54 s each on 16 vCPUs (AMD EPYC).", "rev-vdW-DF2 force constants of an adsorbate by finite differences in the DFT code, 4 runs (108 atoms): 598 to 1,156 s each on 16 vCPUs (AMD EPYC, Intel Xeon)."]}